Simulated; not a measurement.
{"material": "amorphous Ta₇₅Hf₇Te₁₈ oxide", "family": "optical oxide films and glasses", "design": {"base": "Ta", "second": "Hf", "second_percent": 7, "third": "Te", "third_percent": 18, "fourth": null, "fourth_percent": 0}, "nominal_atomic_percent": {"Hf": 2.07, "O": 70.37, "Ta": 22.22, "Te": 5.33}, "method": "One cell of this glass, which learned potentials quenched from the melt and DFT then relaxed. One cell's values scatter about the glass's. Springs kept the hot anions from pairing. So fast a quench leaves more disorder than a real glass has, and the composition may really crystallise or unmix. VASP then calculated the cells in r²SCAN+rVV10 at one k-point, without spin. A cell counts as relaxed if no force is over 0.15 eV/Å. A learned potential proposes how the ions follow a strain or a field, and directions in which it slides are pinned. That can leave one cell's modulus a fifth too high. The moduli are Voigt's averages, an upper bound. Neighbours are counted within 1.32 times the cation's usual distance to its three nearest anions, and their means are over the cations. The mean bond length averages each kind of bond's median. The formation energy is from the elements' crystals and molecules, whose runs had their own cutoff and k-meshes, with no correction. The electrons' responses are plain r²SCAN's. The spectrum is of independent electrons on a finer mesh, with the empty bands raised by HSE06's shift. Tauc's line is fitted where α is 30,000 to 200,000 per cm, and no gap is given where it ends well below the cells' lowest transitions. The index is at 633 nm, from ε∞ in a finite field, with that spectrum's dispersion.", "check_against_measurements": {"summary": "Against measurements on dense films and bulk glasses of oxides and oxynitrides, this method's mean error, and its root-mean-square error in a change, were: density 1% low and 5% (45 cases); Young's modulus 18% low and 21% (29 cases); index 1% high and 3% (34 cases); dielectric constant κ 3% low and 37% (76 cases); Tauc gap 13% low and 23% (31 cases, and 1 with no value). Over amorphous materials of all sorts, they were 1% high and 2% for 50 bond lengths, and 1% high and 13% for 53 coordination numbers. No formation energy or thermal conductivity was compared.", "properties": {"density": {"bar": "met", "least_change_taken_as_resolved": "12%"}, "Young's modulus": {"bar": "missed, with an error in a change of 21% (23% among films), against a bar of 11% and 64% for predicting no change", "least_change_taken_as_resolved": "26%"}, "refractive index": {"bar": "missed, with an error in a change of 4.1% among films, against a bar of 3.5% and 19% for predicting no change", "least_change_taken_as_resolved": "7%"}, "dielectric constant κ": {"bar": "missed, with an error in a change of 37% (45% among films), against a bar of 15% and 90% for predicting no change", "least_change_taken_as_resolved": "57%"}, "Tauc gap": {"bar": "missed, with an error in a change of 23%, against a bar of 9% and 39% for predicting no change", "least_change_taken_as_resolved": "26%"}, "mean bond length": {"bar": "missed, with an error in a change of 2.7% among films, against a bar of 2% and 22% for predicting no change", "least_change_taken_as_resolved": "4%"}, "mean coordination number": {"bar": "missed, with an error in a change of 13% (15% among films), against a bar of 10% and 69% for predicting no change", "least_change_taken_as_resolved": "17%"}}}, "atoms_in_the_cell": {"Hf": 2, "O": 69, "Ta": 22, "Te": 5}, "density_g_per_cm3": 7.219, "youngs_modulus_gpa": 85.082, "mean_coordination": 5.414, "mean_bond_length_angstrom": 1.967, "formation_energy_ev_per_atom": -2.768, "bulk_modulus_gpa": 52.592, "shear_modulus_gpa": 34.576, "failures": [], "structure_from_the_learned_potential": {"cubic_cell_side_angstrom": 11.29, "positions_angstrom": {"Hf": [[3.883, 3.469, 2.767], [9.831, 4.736, 9.104]], "O": [[11.222, 10.214, 3.78], [5.979, 0.054, 3.917], [6.362, 9.334, 1.517], [4.627, 9.064, 8.111], [2.59, 7.109, 7.123], [5.402, 3.425, 9.768], [9.084, 9.904, 1.992], [0.901, 0.137, 5.908], [2.687, 1.729, 2.469], [5.019, 6.447, 10.473], [3.077, 5.078, 3.773], [5.083, 2.756, 1.229], [9.533, 6.711, 9.744], [7.168, 7.043, 9.095], [7.303, 2.2, 4.833], [8.935, 4.186, 4.606], [5.3, 5.167, 7.998], [2.785, 4.301, 1.08], [5.82, 4.148, 3.173], [3.954, 0.306, 0.578], [6.912, 4.824, 0.192], [2.698, 7.858, 9.737], [7.159, 8.929, 4.031], [10.654, 1.906, 3.033], [6.248, 6.507, 2.353], [3.167, 4.612, 6.558], [8.712, 0.446, 3.583], [7.371, 6.43, 5.082], [10.184, 7.293, 0.908], [7.016, 0.388, 1.263], [2.241, 4.501, 9.006], [9.952, 1.901, 5.838], [0.315, 5.302, 10.619], [7.889, 4.478, 8.839], [0.985, 7.181, 2.373], [7.802, 9.671, 10.238], [2.787, 9.248, 1.049], [5.635, 2.732, 6.767], [9.378, 7.95, 7.245], [4.475, 8.326, 3.317], [2.982, 2.427, 10.373], [10.175, 0.14, 8.048], [0.063, 5.998, 7.998], [1.216, 9.687, 8.591], [11.017, 3.406, 8.123], [10.933, 4.525, 2.128], [0.768, 11.16, 1.371], [1.143, 1.05, 8.64], [10.195, 9.041, 9.678], [2.518, 10.131, 3.42], [10.297, 6.778, 4.427], [2.218, 7.808, 4.523], [9.486, 3.688, 10.831], [3.494, 6.854, 1.36], [4.774, 6.716, 5.293], [4.246, 2.289, 4.423], [9.313, 5.4, 6.872], [5.465, 0.084, 6.654], [0.958, 5.62, 5.76], [8.657, 5.877, 2.425], [1.386, 2.813, 6.433], [7.31, 9.506, 7.655], [4.976, 9.333, 10.655], [0.359, 8.548, 6.122], [8.447, 3.195, 2.231], [0.577, 2.687, 0.278], [5.872, 0.683, 10.109], [9.761, 1.056, 0.819], [2.873, 9.763, 6.292]], "Ta": [[1.801, 3.902, 10.909], [2.99, 6.143, 5.292], [1.327, 9.785, 5.046], [0.187, 1.474, 7.028], [10.327, 11.223, 2.374], [6.019, 7.43, 3.897], [10.097, 2.885, 1.078], [2.562, 0.01, 1.848], [6.429, 10.453, 11.177], [3.956, 7.846, 11.068], [10.668, 6.911, 6.279], [5.654, 1.443, 5.206], [2.725, 8.733, 7.898], [8.447, 8.392, 8.861], [10.527, 6.263, 2.556], [6.375, 5.287, 9.657], [7.182, 4.748, 2.029], [2.691, 8.057, 2.558], [9.148, 2.29, 4.207], [4.687, 1.917, 10.961], [1.257, 4.508, 7.375], [7.282, 10.454, 2.752]], "Te": [[7.749, 4.832, 5.962], [0.019, 10.903, 9.462], [4.358, 3.517, 7.903], [11.16, 7.309, 10.587], [5.747, 9.518, 6.643]]}}, "structure_relaxed_by_dft": {"cubic_cell_side_angstrom": 11.183, "positions_angstrom": {"Hf": [[3.877, 3.511, 2.803], [9.727, 4.707, 9.021]], "O": [[11.149, 9.973, 3.753], [5.921, 11.156, 3.933], [6.198, 9.271, 1.43], [4.46, 8.849, 7.993], [2.634, 6.87, 7.077], [5.318, 3.5, 9.721], [8.996, 9.739, 1.943], [0.877, 0.09, 5.918], [2.733, 1.783, 2.389], [5.037, 6.498, 10.352], [2.987, 5.083, 3.662], [5.336, 3.051, 1.305], [9.448, 6.685, 9.623], [7.127, 7.024, 8.888], [7.207, 2.181, 4.71], [8.971, 4.121, 4.645], [5.218, 5.117, 7.878], [2.85, 4.252, 1.041], [5.75, 4.278, 3.4], [4.226, 0.343, 0.741], [6.977, 4.831, 0.087], [2.592, 7.706, 9.578], [7.053, 8.709, 3.864], [10.584, 1.823, 3.022], [6.125, 6.391, 2.079], [3.156, 4.454, 6.407], [8.649, 0.351, 3.572], [7.338, 6.348, 4.988], [9.87, 7.122, 0.919], [6.956, 0.425, 1.279], [2.234, 4.364, 8.899], [9.768, 1.785, 5.842], [0.322, 5.247, 10.535], [7.812, 4.426, 8.671], [0.859, 7.146, 2.273], [7.666, 9.658, 10.11], [2.797, 9.228, 1.004], [5.668, 2.712, 6.712], [9.359, 8.065, 7.127], [4.389, 8.095, 3.206], [3.037, 2.317, 10.372], [10.066, 0.074, 8.044], [0.106, 5.952, 7.937], [1.331, 9.769, 8.69], [10.845, 3.39, 7.96], [10.799, 4.446, 2.15], [0.831, 11.027, 1.406], [1.038, 1.179, 8.684], [10.114, 8.988, 9.655], [2.571, 10.11, 3.426], [10.209, 6.847, 4.425], [2.15, 7.735, 4.448], [9.407, 3.598, 10.708], [3.31, 6.782, 1.204], [4.759, 6.618, 5.235], [4.173, 2.25, 4.408], [9.215, 5.471, 6.819], [5.3, 0.077, 6.637], [0.926, 5.541, 5.655], [8.472, 5.666, 2.508], [1.343, 2.726, 6.315], [7.137, 9.425, 7.535], [4.813, 9.394, 10.402], [0.666, 8.45, 6.398], [8.339, 3.085, 2.225], [0.609, 2.622, 0.313], [5.873, 0.871, 9.987], [9.689, 0.98, 0.804], [2.974, 9.665, 6.181]], "Ta": [[1.811, 3.84, 10.801], [2.973, 6.087, 5.25], [1.368, 9.679, 5.028], [0.116, 1.451, 7.018], [10.25, 11.053, 2.361], [5.967, 7.191, 3.735], [10.006, 2.825, 1.082], [2.643, 0.027, 1.845], [6.265, 10.443, 11.043], [3.876, 7.847, 10.874], [10.583, 6.893, 6.28], [5.583, 1.398, 5.189], [2.527, 8.585, 7.745], [8.349, 8.421, 8.739], [10.31, 6.174, 2.574], [6.332, 5.309, 9.519], [6.978, 4.582, 1.962], [2.6, 7.963, 2.472], [9.056, 2.231, 4.174], [4.776, 2.036, 10.983], [1.253, 4.428, 7.242], [7.202, 10.315, 2.702]], "Te": [[7.698, 4.78, 5.901], [0.008, 10.861, 9.508], [4.334, 3.446, 7.811], [11.001, 7.259, 10.6], [5.542, 9.396, 6.543]]}}, "run_times": ["melt and quench on the learned potential PET-MAD-S 1.6 (with VASP's single points, to correct its pressure), 6 runs (98 to 101 atoms): 4,058 to 4,763 s each on 4 vCPUs (Intel Xeon).", "r²SCAN+rVV10 relaxation in VASP, 6 runs (98 to 101 atoms): 464 to 2,000 s each on 16 vCPUs (AMD EPYC, Intel Xeon).", "r²SCAN response to a field in VASP, 4 runs (98 to 101 atoms): 1,971 to 2,709 s each on 16 vCPUs (AMD EPYC, Intel Xeon).", "r²SCAN+rVV10 force constants in VASP, 4 runs (98 to 101 atoms): 632 to 792 s each on 16 vCPUs (AMD EPYC, Intel Xeon).", "r²SCAN+rVV10 elastic constants in VASP, 6 runs (98 to 101 atoms): 850 to 2,066 s each on 16 vCPUs (AMD EPYC, Intel Xeon).", "HSE06 levels in VASP, 4 runs (98 to 101 atoms): 246 to 326 s each on 16 vCPUs (AMD EPYC, Intel Xeon).", "r²SCAN optical spectrum in VASP, 4 runs (98 to 101 atoms): 810 to 1,217 s each on 16 vCPUs (AMD EPYC)."]}